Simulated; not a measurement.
{"formula": "BiZrIrO6", "space_group": "P-31c", "property": "magnetic ground state among collinear orders", "method": {"name": "r²SCAN", "program": "dft", "known_error": "On oxides and halides that come out as metals without a U in our tests, it told rightly whether a magnet has a net moment or is an antiferromagnet in 25 of 44, and gave moments to 32 of 38 that have no magnetic order. Its competing phases and elements may have used any of our builds. Put on one zero, their energies agreed within 0.13 meV per atom in nine of ten, but about one magnetic run in fifty ended in another state."}, "notes": ["The moments are spins alone, and a site's is that within a sphere whose radius is about 0.4 of its atom's shortest bond. That holds only a third to three quarters of a 4d or 5d ion's spin.", "The values with spin–orbit coupling rest on a further run, with no atom moved and the spins started along c. All the others leave it out.", "Without a U, r²SCAN can turn an insulating oxide or halide with moments into a metal.", "The magnetic orders were compared without spin–orbit coupling, which is strong on Ir, and can change which is lowest.", "r²SCAN can give a metal moments that are too large, or that the real one lacks, and can choose the wrong order."], "caution": "Some of these results are doubtful; see the notes after them.", "values": {"magnetic_order": "ferromagnetic", "kind_of_order_is_decided_in_this_method": true, "net_moment_μB_per_formula_unit": 2.0, "magnetisation_T": 0.19, "site_moments_μB": {"Ir": 0.81, "O": 0.14}, "spin_polarisation_at_fermi_level_percent": -100, "whole_band_gap_of_the_insulating_spin_eV": 2.63, "with_spin_orbit": {"sizes_of_spin_moments_μB": {"Ir": 0.69}, "net_spin_moment_μB_per_formula_unit": 1.71}, "without_it_on_the_same_k_points": {"sizes_of_spin_moments_μB": {"Ir": 0.8}, "net_spin_moment_μB_per_formula_unit": 2.0}, "list_of_orders": [{"order": "parallel spins", "energy_meV_per_magnetic_atom": 0}, {"order": "spins opposed in none of the Ir–Ir pairs at 5.33 Å and half at 5.83 Å", "energy_meV_per_magnetic_atom": 21}, {"order": "spins opposed in 2/3 of the Ir–Ir pairs at 5.33 Å and 2/3 at 5.83 Å", "energy_meV_per_magnetic_atom": 28}, {"order": "spins opposed in none of the Ir–Ir pairs at 5.33 Å and all at 5.83 Å", "energy_meV_per_magnetic_atom": 38}]}, "structure": {"cell": {"a": 5.328, "c": 9.907}, "sites": [["Bi", "2b", 0, 0, 0], ["Zr", "2c", "1/3", "2/3", 0.25], ["Ir", "2d", "2/3", "1/3", 0.25], ["O", "12i", 0.0178, 0.3692, 0.6386]], "relaxed_in": "r²SCAN", "starting_structure": "a calculated one from the Alexandria database"}, "ground_state": {"method": "r²SCAN", "program": "dft", "energy_above_hull_meV_per_atom": 114}, "notes_on_the_results": {"notes": ["By their coarse meshes of k-points, the list's energies can be several meV off.", "The polarisation is averaged over about 0.1 eV, and is negative since it favours the minority spin.", "This is the lowest state found from 14 collinear starts. The list's distances and energies, per Ir, are from rougher runs with fewer k-points, on the structure relaxed from parallel spins. With the full k-points, and relaxed only where that promised a gain, the best other state lies 22 meV per Ir higher. The list leaves out further states, from +51 up.", "The Ir ions lie on a symmetry axis and, by a rough count from the net moment, may have their d level partly filled. Uniform strains that split it led to no clearly lower state, but no run started from a Jahn–Teller distortion that alternates from ion to ion. So r²SCAN could have missed a gap that needs such a distortion, or an order of the orbitals or charges.", "It is a half-metal, with its gap in the majority spin.", "Spin–orbit coupling takes the ground state's density of states at the Fermi level from 0.27 to 0.18 per eV per atom."]}}